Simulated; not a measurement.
{"series": "Ions by the loss of OH from ZrF₃₋ₙ(OH)ₙ, in the gas", "what_changes": "the number of F ligands that OH replaces, n", "about": "These values are gathered from the members' own records, and the series may have further members that aren't given here. A pair of members is compared in the methods that have both. The methods disagree on it if two put it in opposite orders, each by more than any stated margin, and it's otherwise too close to tell if one is within that margin. Signs are counted likewise. A percentage is null where the mean size is within the margin. Agreement between methods doesn't show that they're right.", "quantities": [{"quantity": "the threshold at 0 K of dissociative attachment, with the electron on what is lost, in eV", "methods_and_checks": ["A threshold is the least energy that an electron has to bring for the parts at rest, with no barrier or resonance calculated, and a negative one means that the step gives out energy. Single points in PySCF, in a triple-zeta basis with diffuse functions (quadruple zeta for CCSD(T)), on ωB97X-D3(BJ) structures, with a shared spin–orbit shift and, unless the value is vertical, zero-point energy. A member may never have been made. Each ion has the lowest form that any start reached. Other isomers weren't searched for, and may lie lower. Thresholds of attachment aren't checked against measurements."], "members": [{"member": "e⁻ + ZrF2(OH) → ZrF2 + OH⁻", "note": "The singlet of ZrF2 lies too close to its triplet to be sure of its spin.", "ωB97M-V": 4.05, "PBE0-D3(BJ)": 4.02, "r²SCAN-D4": 4.01, "B2GP-PLYP-D3(BJ)": 4.05, "CCSD(T)": 4.04}, {"member": "e⁻ + ZrF(OH)2 → ZrF(OH) + OH⁻", "note": "The singlet of ZrF(OH) lies too close to its triplet to be sure of its spin.", "ωB97M-V": 4.05, "PBE0-D3(BJ)": 4.0, "r²SCAN-D4": 3.99, "B2GP-PLYP-D3(BJ)": 4.03, "CCSD(T)": 4.03}, {"member": "e⁻ + Zr(OH)3 → Zr(OH)2 + OH⁻", "note": "The methods disagree on the spin of Zr(OH)2: the singlet is lower in ωB97M-V, by up to 0.05 eV. The relaxed Zr(OH)2 is taken as the triplet in every method.", "ωB97M-V": 4.04, "PBE0-D3(BJ)": 3.97, "r²SCAN-D4": 3.97, "B2GP-PLYP-D3(BJ)": 4.01, "CCSD(T)": 4.01}], "agreement": {"margin": 0.05, "all methods": {"on_each_member's_sign": {"agree": 3, "disagree": 0}, "on_each_pair's_order": {"agree": 0, "disagree": 0, "too_close_to_tell": 3}}, "PBE0-D3(BJ) against ωB97M-V": {"on_each_member's_sign": {"agree": 3, "disagree": 0}, "on_each_pair's_order": {"agree": 0, "disagree": 0, "too_close_to_tell": 3}, "mean_difference": -0.05, "mean_absolute_difference_as_percent_of_the_mean_size": 1.2, "mean_absolute_difference_in_changes_between_members_as_percent_of_their_mean_size": null}, "r²SCAN-D4 against ωB97M-V": {"on_each_member's_sign": {"agree": 3, "disagree": 0}, "on_each_pair's_order": {"agree": 0, "disagree": 0, "too_close_to_tell": 3}, "mean_difference": -0.0567, "mean_absolute_difference_as_percent_of_the_mean_size": 1.4, "mean_absolute_difference_in_changes_between_members_as_percent_of_their_mean_size": null}, "B2GP-PLYP-D3(BJ) against ωB97M-V": {"on_each_member's_sign": {"agree": 3, "disagree": 0}, "on_each_pair's_order": {"agree": 0, "disagree": 0, "too_close_to_tell": 3}, "mean_difference": -0.0167, "mean_absolute_difference_as_percent_of_the_mean_size": 0.4, "mean_absolute_difference_in_changes_between_members_as_percent_of_their_mean_size": null}, "CCSD(T) against ωB97M-V": {"on_each_member's_sign": {"agree": 3, "disagree": 0}, "on_each_pair's_order": {"agree": 0, "disagree": 0, "too_close_to_tell": 3}, "mean_difference": -0.02, "mean_absolute_difference_as_percent_of_the_mean_size": 0.5, "mean_absolute_difference_in_changes_between_members_as_percent_of_their_mean_size": null}}}, {"quantity": "the threshold at 0 K of dissociative ionisation, in eV", "methods_and_checks": ["A threshold is the least energy that an electron has to bring for the parts at rest, with no barrier or resonance calculated, and a negative one means that the step gives out energy. Single points in PySCF, in a triple-zeta basis with diffuse functions (quadruple zeta for CCSD(T)), on ωB97X-D3(BJ) structures, with a shared spin–orbit shift and, unless the value is vertical, zero-point energy. A member may never have been made. Each ion has the lowest form that any start reached. Other isomers weren't searched for, and may lie lower. The check that follows covers only the members that are marked as within it. On 16 measured thresholds of dissociative ionisation (of halomethanes, three hydrides and three carbonyls), ωB97M-V is off by a mean of 0.25 eV (2.1%), which passes the limit of 3% that was set beforehand, as do its trends."], "members": [{"member": "e⁻ + ZrF(OH)2 → ZrF(OH)⁺ + OH + 2 e⁻", "ωB97M-V": 12.33, "PBE0-D3(BJ)": 12.24, "r²SCAN-D4": 12.25, "B2GP-PLYP-D3(BJ)": 12.43, "CCSD(T)": 12.49}, {"member": "e⁻ + Zr(OH)3 → Zr(OH)2⁺ + OH + 2 e⁻", "ωB97M-V": 11.79, "PBE0-D3(BJ)": 11.67, "r²SCAN-D4": 11.69, "B2GP-PLYP-D3(BJ)": 11.87, "CCSD(T)": 11.94}], "agreement": {"margin": 0.05, "all methods": {"on_each_member's_sign": {"agree": 2, "disagree": 0}, "on_each_pair's_order": {"agree": 1, "disagree": 0}}, "PBE0-D3(BJ) against ωB97M-V": {"on_each_member's_sign": {"agree": 2, "disagree": 0}, "on_each_pair's_order": {"agree": 1, "disagree": 0}, "mean_difference": -0.105, "mean_absolute_difference_as_percent_of_the_mean_size": 0.9, "mean_absolute_difference_in_changes_between_members_as_percent_of_their_mean_size": 5.6}, "r²SCAN-D4 against ωB97M-V": {"on_each_member's_sign": {"agree": 2, "disagree": 0}, "on_each_pair's_order": {"agree": 1, "disagree": 0}, "mean_difference": -0.09, "mean_absolute_difference_as_percent_of_the_mean_size": 0.7, "mean_absolute_difference_in_changes_between_members_as_percent_of_their_mean_size": 3.7}, "B2GP-PLYP-D3(BJ) against ωB97M-V": {"on_each_member's_sign": {"agree": 2, "disagree": 0}, "on_each_pair's_order": {"agree": 1, "disagree": 0}, "mean_difference": 0.09, "mean_absolute_difference_as_percent_of_the_mean_size": 0.7, "mean_absolute_difference_in_changes_between_members_as_percent_of_their_mean_size": 3.7}, "CCSD(T) against ωB97M-V": {"on_each_member's_sign": {"agree": 2, "disagree": 0}, "on_each_pair's_order": {"agree": 1, "disagree": 0}, "mean_difference": 0.155, "mean_absolute_difference_as_percent_of_the_mean_size": 1.3, "mean_absolute_difference_in_changes_between_members_as_percent_of_their_mean_size": 1.9}}}, {"quantity": "the threshold at 0 K of dissociative attachment, with the electron on what remains, in eV", "methods_and_checks": ["A threshold is the least energy that an electron has to bring for the parts at rest, with no barrier or resonance calculated, and a negative one means that the step gives out energy. Single points in PySCF, in a triple-zeta basis with diffuse functions (quadruple zeta for CCSD(T)), on ωB97X-D3(BJ) structures, with a shared spin–orbit shift and, unless the value is vertical, zero-point energy. A member may never have been made. Each ion has the lowest form that any start reached. Other isomers weren't searched for, and may lie lower. Thresholds of attachment aren't checked against measurements."], "members": [{"member": "e⁻ + ZrF(OH)2 → ZrF(OH)⁻ + OH", "ωB97M-V": 4.88, "PBE0-D3(BJ)": 4.9, "r²SCAN-D4": 4.95, "B2GP-PLYP-D3(BJ)": 4.94, "CCSD(T)": 4.85}, {"member": "e⁻ + Zr(OH)3 → Zr(OH)2⁻ + OH", "ωB97M-V": 5.09, "PBE0-D3(BJ)": 5.1, "r²SCAN-D4": 5.17, "B2GP-PLYP-D3(BJ)": 5.16, "CCSD(T)": 5.06}], "agreement": {"margin": 0.05, "all methods": {"on_each_member's_sign": {"agree": 2, "disagree": 0}, "on_each_pair's_order": {"agree": 1, "disagree": 0}}, "PBE0-D3(BJ) against ωB97M-V": {"on_each_member's_sign": {"agree": 2, "disagree": 0}, "on_each_pair's_order": {"agree": 1, "disagree": 0}, "mean_difference": 0.015, "mean_absolute_difference_as_percent_of_the_mean_size": 0.3, "mean_absolute_difference_in_changes_between_members_as_percent_of_their_mean_size": 4.8}, "r²SCAN-D4 against ωB97M-V": {"on_each_member's_sign": {"agree": 2, "disagree": 0}, "on_each_pair's_order": {"agree": 1, "disagree": 0}, "mean_difference": 0.075, "mean_absolute_difference_as_percent_of_the_mean_size": 1.5, "mean_absolute_difference_in_changes_between_members_as_percent_of_their_mean_size": 4.8}, "B2GP-PLYP-D3(BJ) against ωB97M-V": {"on_each_member's_sign": {"agree": 2, "disagree": 0}, "on_each_pair's_order": {"agree": 1, "disagree": 0}, "mean_difference": 0.065, "mean_absolute_difference_as_percent_of_the_mean_size": 1.3, "mean_absolute_difference_in_changes_between_members_as_percent_of_their_mean_size": 4.8}, "CCSD(T) against ωB97M-V": {"on_each_member's_sign": {"agree": 2, "disagree": 0}, "on_each_pair's_order": {"agree": 1, "disagree": 0}, "mean_difference": -0.03, "mean_absolute_difference_as_percent_of_the_mean_size": 0.6, "mean_absolute_difference_in_changes_between_members_as_percent_of_their_mean_size": 0.0}}}]}